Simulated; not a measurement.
{"formula": "SrNbTeO6", "space_group": "P-31c", "property": "magnetic ground state among collinear orders", "method": {"name": "r²SCAN", "program": "dft", "known_error": "On oxides and halides that come out as metals without a U in our tests, it told rightly whether a magnet has a net moment or is an antiferromagnet in 25 of 44, and gave moments to 32 of 38 that have no magnetic order. Its competing phases and elements may have used any of our builds. Put on one zero, their energies agreed within 0.13 meV per atom in nine of ten, but about one magnetic run in fifty ended in another state."}, "notes": ["The values leave out spin–orbit coupling."], "caution": "Some of these results are doubtful; see the notes after them.", "structure": {"cell": {"a": 5.398, "c": 10.571}, "sites": [["Sr", "2b", 0, 0, 0], ["Nb", "2c", "1/3", "2/3", 0.25], ["Te", "2d", "2/3", "1/3", 0.25], ["O", "12i", 0.001, 0.3852, 0.1448]], "relaxed_in": "r²SCAN", "starting_structure": "a calculated one from the Alexandria database"}, "values": {"magnetic_order": "none", "kind_of_order_is_decided_in_this_method": true, "net_moment_μB_per_formula_unit": 0.0}, "ground_state": {"method": "r²SCAN", "program": "dft", "energy_above_hull_meV_per_atom": 132}, "notes_on_the_results": {"notes": ["No lower state came from starting with parallel spins. The relaxation ended with a net 0.41 μB in its cell of 18 atoms, which counts as only a trace, so the final run had no spin.", "By the formula's charges, its Te has a partly filled s shell, so in the real crystal those ions may split into two valences and open a gap. In our tests BaBiO₃, SrBiO₃ and BiO₂ were metals with one Bi site, but had gaps in lower forms with two."]}}